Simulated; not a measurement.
{"formula": "Mg6Rh5", "space_group": "Immm", "property": "optical response and colour of a metal", "method": {"name": "r²SCAN", "program": "dft", "known_error": "In our tests on 21 metals, its reflectance near 633 nm missed the measured one by 4 percentage points in the median, but by 19 to 28 in copper, TiN and AuAl₂, and in an earlier test by 38 in VN."}, "notes": ["The spectrum is that of independent particles, without local fields or spin–orbit coupling. The free electrons' damping isn't calculated, but taken as 0.1 eV. The transitions between bands are smeared by 0.1 eV, and their lifetimes, which would smooth peaks and dips, are left out.", "A reflectance is a flat surface's at normal incidence, and the colour is that of its mirror reflection in daylight. They and ε are means over polarisations. The film is free-standing and has that mean ε, and the sunlight is AM1.5G. The sphere is far smaller than the wavelength, and a value for a range is a mean over photon energy.", "The lowest plasmon is taken as the first energy at which ε₁ rises through zero with an ε₂ under 2, or under 5 if that zero is sharp. The strongest peak of energy loss can lie far higher."], "structure": {"cell": {"a": 4.36, "b": 6.197, "c": 13.034}, "sites": [["Mg", "4g", 0, 0.2549, 0], ["Mg", "8l", 0, 0.247, 0.3359], ["Rh", "2b", 0, 0.5, 0.5], ["Rh", "4i", 0, 0, 0.1643], ["Rh", "4j", 0.5, 0, 0.3293]], "relaxed_in": "r²SCAN", "starting_structure": "a calculated one from the Alexandria database"}, "values": {"unscreened_plasma_energy_of_free_electrons_eV": 4.64, "least_unscreened_plasma_energy_over_polarisations_eV": 3.94, "polarisation_of_plasmon_and_onset": "along b", "lowest_plasmon_eV": 6.98, "interband_onset_eV": null, "reflectance_percent": {"450 nm": 52, "550 nm": 59, "633 nm": 61, "650 nm": 60}, "permittivity_at_633_nm": {"ε1": -7.1, "ε2": 16}, "interband_ε2": {"0.5 eV": 67, "0.75 eV": 42, "1 eV": 29, "1.25 eV": 24, "1.5 eV": 18, "2 eV": 15, "3 eV": 8.5, "5 eV": 4.3}, "plasmonic_quality_−ε1/ε2_at_633_nm": 0.44, "colour_CIELAB": {"L*": 81, "a*": -1, "b*": 7, "C*": 7}, "sunlight_absorbed_by_an_opaque_piece_percent": 37, "daylight_through_a_10_nm_film_percent": 32, "width_of_hyperbolic_range_eV": 0.0, "absorption_of_a_small_sphere_in_water_um2_per_um3": {"400 to 700 nm": 24, "700 to 1350 nm": 6.1}, "mean_interband_ε2_from_800_to_2500_nm": 33}, "ground_state": {"method": "r²SCAN", "program": "dft", "energy_above_hull_meV_per_atom": 48, "magnetic_order": "none"}, "notes_on_the_results": {"notes": ["The free electrons' plasma energy is 4.64 eV (4.9 along a, 5.0 along b and 3.9 along c). The plasmon is given for light polarised along b, where the crystal conducts best. With the transitions between bands, the lowest plasmon lies at 6.98 eV, where that polarisation's ε₁ rises through zero and ε₂, with the free electrons' part, is 1.8. By axis, the lowest plasmons are: 6.84 eV along a, 6.98 eV along b and 6.85 eV along c.", "For light polarised along b, the ε₂ of the transitions between bands is already over 1 at 0.3 eV, the lowest energy that is looked at, so no onset is given. A clear window, in which it stays under 1 just above the plasmon, is looked for only where the plasmon lies under 5 eV.", "At 633 nm, by axis, ε is −9.4 + 15i along a, −1.1 + 16i along b and −11 + 17i along c. Depending on the polarisation, it reflects 64% along a, 52% along b and 66% along c, a contrast of 14 points.", "The absorption of a small sphere of it in water has no strong, clear peak between 0.5 and 5 eV, but rises to 116 μm² per μm³ by 5 eV. The sphere's plasmon needs ε₁ near −3.5 and a small ε₂.", "From 6.85 eV to 6.97 eV, ε₁ is negative for one polarisation and positive for another. But to count as hyperbolic it has to be larger in size than ε₂ in both, and no such range is 0.05 eV wide. Within that stretch it comes nearest at 6.92 eV, where ε is 0.10 + 1.9i along a, −0.10 + 1.8i along b and 0.11 + 1.8i along c."]}, "run_times": {"this_property": ["r²SCAN single point with independent-particle optics (11 atoms, 320 k-points, 160-point k-mesh for the optics, 154 bands, k·p interpolation between the k-points): 2.4 min on 4 vCPUs (AMD EPYC)."]}}